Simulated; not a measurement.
{"formula": "Ba3Sr4O7", "space_group": "Immm", "property": "large polarons", "method": {"name": "r²SCAN, by Fröhlich's model and Feynman's solution of it, from the band masses, the Born charges and the vibrations at Γ", "program": "dft", "known_error": "In our tests on six simple semiconductors and halides, the electrons' coupling lay within 20% of the value that follows from measurements in five (listed by Devreese, arXiv:cond-mat/0004497) and was half of it in CuCl (whose measured phonon we took from memory), and holes, edges of d or f bands and compounds of Pb, Bi or Po weren't tested."}, "notes": ["Masses are in electron masses, at the polar phonons' energy from each band edge, and α is the Fröhlich coupling. The model leaves out short-range forces, which can trap a carrier whatever its α.", "Here k is in the reciprocal vectors of the cell that is given.", "The remaining notes are on the crystal's structure and ground state.", "The gap in r²SCAN is typically 20 to 30% too narrow, by our tests."], "structure": {"cell": {"a": 3.763, "b": 5.336, "c": 26.466}, "sites": [["Ba", "2a", 0, 0, 0], ["Ba", "4i", 0, 0, 0.1451], ["Sr", "4i", 0, 0, 0.2852], ["Sr", "4i", 0, 0, 0.4282], ["O", "2d", 0.5, 0, 0.5], ["O", "4j", 0.5, 0, 0.0735], ["O", "4j", 0.5, 0, 0.2221], ["O", "4j", 0.5, 0, 0.3597]], "relaxed_in": "r²SCAN", "starting_structure": "a calculated one from the Materials Project"}, "values": {"electron_frohlich_coupling": null, "electron_polaron_binding_meV": null, "electron_polaron_mass_m_e": null, "hole_frohlich_coupling": null, "hole_polaron_binding_meV": null, "hole_polaron_mass_m_e": null, "mean_longitudinal_polar_phonon_meV": 50}, "ground_state": {"method": "r²SCAN", "program": "dft", "energy_above_hull_meV_per_atom": 36, "magnetic_order": "none"}, "notes_on_the_results": {"notes": ["ε∞ is 3.70 and ε₀ is 36.6, and 1/ε∞ − 1/ε₀, as a mean over directions, is 0.243. The longitudinal polar modes that screen most lie between 32 and 56 meV.", "Electrons, at the zone-boundary point k = (0, 0, 1): the conductivity mass is 0.52, and α uses ⟨√m⟩² = 0.56. Summed over the polar modes, α is 3.00, and with a mean phonon of 50 meV the length √(ħ/2mω) is 11.7 Å. The polaron is bound by 158 meV, and its mass is 1.0. By direction and band, the masses run from about 0.38 to 1.3 or more, so one mass stands for them only roughly. None of these numbers for the electrons counts as a value, since in r²SCAN another valley at the zone-boundary point k = (0.5, 0, 0.5), or a flat stretch of the band, lies within 0.05 eV of their edge, and the model leaves that out.", "Holes, at the zone-boundary point k = (0.5, 0, 0.5): their bands are flat in some direction, so they have no mass, and the model doesn't apply."]}, "run_times": {"this_property": ["r²SCAN DFPT Γ-point phonons, permittivity and Born charges with their ground state (14 atoms, 49 k-points, further k-points of its own for the field's response): 91 s on 4 vCPUs (Intel Xeon 6975P-C).", "r²SCAN single point with band energies, 2 runs (14 atoms, 48 k-points): 10 s (bands at 56 k-points) and 10 s (bands at 105 k-points) on 16 vCPUs (AMD EPYC).", "r²SCAN single point with band energies, 5 runs (14 atoms, 48 k-points): from 8 s to 13 s (both of those: bands at 16 k-points) on 4 vCPUs, summing to 52 s.", "Together these used 15 vCPU-minutes."]}}